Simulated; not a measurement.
{"formula": "Ca6Ge2ON", "space_group": "Fm-3m", "property": "plasma frequency and Fermi velocity", "method": {"name": "r²SCAN", "program": "The DFT code and BoltzTraP2 26.3.1", "known_error": "In our tests on 28 metals, its plasma frequencies missed the measured ones by 13% in the median and were mostly too high, most of all in the magnets Fe and FeSn, at 1.7 and 2.6 times the measured."}, "notes": ["BoltzTraP2 interpolated the bands from 104 irreducible k-points. The sums over the Fermi surface are at 300 K, without spin–orbit coupling. The plasma frequency is Drude's, unscreened. All electrons are taken to have one mean free path λ, which isn't calculated. Correlations that make electrons heavier are left out."], "values": {"plasma_frequency_eV": 2.76, "rms_fermi_velocity_1e5_m_per_s": 3.57, "resistivity_times_mean_free_path_1e-16_ohm_m2": 26.6}, "structure": {"cell": {"a": 9.49}, "sites": [["Ca", "24e", 0.2519, 0, 0], ["Ge", "8c", 0.25, 0.25, 0.25], ["O", "4a", 0, 0, 0], ["N", "4b", 0.5, 0.5, 0.5]], "relaxed_in": "r²SCAN", "starting_structure": "a calculated one from the Alexandria database"}, "ground_state": {"method": "r²SCAN", "program": "dft", "energy_above_hull_meV_per_atom": 0, "magnetic_order": "none"}, "notes_on_the_results": {"notes": ["On their own k-mesh, these sums have 0.49 states per eV and atom at the Fermi level."]}, "run_times": {"this_property": ["r²SCAN single point with band energies (10 atoms, 6×6×6 k-mesh, bands at 20 k-points): 13 s on 4 vCPUs (AMD EPYC).", "r²SCAN single point with band energies, 3 runs (10 atoms, 6×6×6 k-mesh): from 8 s (bands at 104 k-points) to 18 s (bands at 320 k-points) on 16 vCPUs (AMD EPYC), summing to 41 s.", "BoltzTraP2, band interpolation and Boltzmann transport, 3 runs (10 atoms, 3 bands): from 4 s (45 irreducible k-points) to 5 s (20 irreducible k-points) on 4 vCPUs (Intel Xeon), summing to 13 s.", "Together these used 13 vCPU-minutes."]}}